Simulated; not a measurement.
{"step": "CH3CH2CH2* → CH3CH2CH* + H*", "face": "Mo₅Si₃(110)", "about": "Part of a network of reactions for the thermal atomic layer deposition of Mo5Si3 on itself. The slab was cut from the crystal at rev-vdW-DF2's lattice (a = 9.661, c = 4.905 Å), and is 6.8 Å thick, with its lowest 39% of atoms held and Si outermost. In rev-vdW-DF2 it had the lowest surface energy of 18 endings of 3 low-index faces that aren't polar, each in its smallest cell, at chemical potentials midway between those of the film's equilibria with its two neighbouring solids. In rev-vdW-DF2's tests of this slab with Cl, CO and an adatom, a finer k-mesh than the energies' moved an energy of adsorption by up to 0.01 eV (0.7%), a wider cell (where the site was the same) by 0.010 eV (0.5%), and more held layers by 0.11 eV (5.8%), where the percentages are of those energies' mean size.", "method": "Plane-wave PAW DFT in our DFT code. rev-vdW-DF2 made the structures and vibrations, from starts that learned potentials proposed, and r²SCAN+rVV10, optB88-vdW and RPBE are single points on those structures. optB88-vdW is close kin to rev-vdW-DF2, so their agreement shows little, and RPBE has no dispersion, so it binds large fragments too weakly. A star marks what is adsorbed. Each fragment is alone in its cell on a clean face, where a film that grows is crowded and rough. Energies are electronic, with no zero-point energy unless they say so. The slab is Mo30Si24, with its lowest 21 atoms held, in a cell of 1.01 nm² by 25 Å, with a dipole correction. Its k-mesh is 2×2 shifted for structures and 3×3 for energies, which are extrapolated from a Gaussian smearing of 0.2 eV. Each energy had a search for lower electronic states. rev-vdW-DF2's also tested for a magnet, and the other methods have spin only where it found one. Wavenumbers are with the slab held still, so by the reduced mass the stretch of a bond to one of its atoms is too low, by up to about half where that atom is much the lighter. Reactants and products are each at their lowest found, and apart, from runs that aren't among those timed here. Atoms count as bonded within 1.22 times the sum of their covalent radii plus 0.1 Å, and hollows of different stacking aren't told apart.", "search": "The learned potential PET-MAD began 18 scans and 40 guesses with the bonds half made, and refined the lowest, which it also tried at 24 other places. Another learned potential climbed from 32 copies of the lowest tops. DFT tried 4 of the lowest paths, and a lower one may exist. Moves between sites and conformers are taken to be faster than the step. One calculator jumped between all these structures, which is the likely cause of any warning on its trajectory's energy.", "known_errors": ["Against 15 barriers of small molecules on Ru, Rh, Ir and NiAl, derived from measurements (three are those of functionals that match molecular beams, one of them RPBE), the mean absolute error was 0.41 eV (46% of the mean size) in rev-vdW-DF2, 0.50 (55%) in r²SCAN+rVV10, 0.35 (39%) in optB88-vdW and 0.16 (18%) in RPBE. On average rev-vdW-DF2 put the 7 from the gas 0.56 eV (77%) too low, the 5 splittings on the surface 0.29 eV (31%) too low and the 3 recombinations 0.28 eV (22%) too high. In rev-vdW-DF2, 29 differences between them of over 0.2 eV (0.87 on average) were 58% off, and 86% had the right sign. So rev-vdW-DF2 missed our pass mark (0.2 eV and 25%, with differences under 50% off and 85% right in sign). RPBE met it. Trends between faces are barely tested. No measured case had a halogen, a precursor or a large ligand, or was on Mo or a silicide.", "A random 162 steps were searched again on PET-MAD alone, about three times as hard and from another seed. In rev-vdW-DF2 its top was over 0.1 eV lower (about 14% of a typical barrier) in 24, and that much higher in 11. Only 10 of the lower ones were converged saddles that lead to the products, and those were at most 0.5 eV lower.", "As a test of the program alone, VASP made r²SCAN+rVV10 single points on the same structures for 1099 steps of smaller fragments without spin. Its barriers differed from our DFT code's by a mean 0.004 eV (0.6% of their mean size), and by at most 0.03."], "outcome": "The top is a saddle that was converged on DFT's forces, with a negative curvature along its mode. DFT relaxations from its two sides gave the structures before and after it. Those could stop at 0.05 eV/Å, so either may be a shelf and no true minimum.", "top_above_the_reactants_eV": {"rev-vdW-DF2": 0.77, "r²SCAN+rVV10": 0.85, "optB88-vdW": 0.8, "RPBE": 0.83, "range": "0.08 eV, 10% of their mean size (0.08 eV without RPBE)"}, "reaction_energy_eV": {"rev-vdW-DF2": -0.09, "r²SCAN+rVV10": -0.15, "optB88-vdW": -0.09, "RPBE": -0.22, "range": "0.13 eV, 95% of their mean size (0.06 eV without RPBE)", "signs": "agree"}, "rates": {"about": "By transition-state theory, at kT/h over the highest in free energy of the top and the two sides, with no tunnelling, diffusion or count of equivalent paths. Where two fragments meet, a constant is per site, and is to be multiplied by both coverages. The adsorbate's atoms vibrate harmonically on a rigid slab, with imaginary modes and those under 50 cm⁻¹ raised to that, which understates the entropy of what is loosely bound.", "°C": [200, 300, 400], "forward": {"rev-vdW-DF2_zero_point_change_to_the_top_eV": -0.14, "rev-vdW-DF2_prefactor_over_the_top_at_300_°C_per_s": "6.2e+12", "log10_rate_constant_per_s": {"rev-vdW-DF2": [6.0, 7.2, 8.1], "r²SCAN+rVV10": [5.2, 6.6, 7.6], "optB88-vdW": [5.7, 7.0, 7.9], "RPBE": [5.4, 6.7, 7.7], "range": [0.8, 0.6, 0.5], "range_without_RPBE": [0.8, 0.6, 0.5]}}, "backward": {"rev-vdW-DF2_zero_point_change_to_the_top_eV": -0.07, "rev-vdW-DF2_prefactor_over_the_top_at_300_°C_per_s": "1.0e+13", "log10_rate_constant_per_s": {"rev-vdW-DF2": [4.4, 6.0, 7.1], "r²SCAN+rVV10": [3.0, 4.8, 6.1], "optB88-vdW": [4.2, 5.8, 6.9], "RPBE": [2.5, 4.4, 5.7], "range": [1.9, 1.6, 1.4], "range_without_RPBE": [1.4, 1.2, 1.0]}}}, "in_rev-vdW-DF2": {"apart": {"CH3CH2CH2*": "C to 2 Mo; H to 1 Mo", "CH3CH2CH*": "C to 2 Si", "H*": "H to 2 Mo"}, "along_the_path": {"before": {"eV_against_the_top_on_the_structures_mesh": -0.76, "parting_C1–H3_Å": 1.16, "bonded": "C to 2 Mo; H to 1 Mo"}, "top": {"eV_against_the_top_on_the_structures_mesh": 0.0, "parting_C1–H3_Å": 1.91, "bonded": "C to 2 Mo; H to 1 Mo"}, "after": {"eV_against_the_top_on_the_structures_mesh": -0.06, "parting_C1–H3_Å": 2.32, "bonded": "C to 2 Mo; H to 1 Mo and 1 Si"}}, "at_the_top": {"bonds_to_the_slab_Å": {"C1–Mo(s)": [2.15, 2.27], "H3–Mo(s)": [1.78]}, "own_bonds_Å": {"C1–C4": 1.52, "C4–C7": 1.53}, "bader_charge_e": -0.68, "bader_charges_e": {"C1": -0.49, "C4": 0.05, "C7": 0.02}, "work_function_eV": {"clean": 4.92, "with_it": 4.64}, "d_band_centre_of_the_bonded_atoms_when_clean_eV": -0.32, "largest_move_of_a_slab_atom_Å": 0.21, "wavenumbers_cm-1": "688i 58 93 108 217 235 262 398 543 635 754 878 887 993 1021 1044 1206 1236 1287 1349 1399 1437 1442 1614 2870 2889 2908 2927 2992 3004", "structure_Å": "C1 0.00 0.00 0.93; H2 -0.64 0.76 1.41; H3 -1.71 -0.84 0.76; C4 0.75 -0.75 2.03; H5 1.43 -0.02 2.51; H6 1.39 -1.54 1.60; C7 -0.16 -1.35 3.10; H8 -0.81 -2.14 2.68; H9 0.44 -1.80 3.91; H10 -0.81 -0.58 3.55; Mo(s) 0.93 0.82 -0.83; Mo(s) -0.91 -1.12 -0.81"}}, "run_times": ["a search for a fragment's poses with the learned potential PET-MAD (64 atoms): 564 s on 16 vCPUs (AMD EPYC).", "a search for a step's saddles with the learned potential PET-MAD (64 atoms): 1,623 s on 16 vCPUs (Intel Xeon).", "rev-vdW-DF2 search for a saddle and its ends in our DFT code, with the learned potential PET-MAD choosing the steps, 2 runs (64 atoms): 304 to 403 s each on 16 vCPUs (AMD EPYC).", "rev-vdW-DF2 relaxation of a slab in our DFT code (54 atoms): 20 s on 16 vCPUs (AMD EPYC).", "rev-vdW-DF2 single point on a slab in our DFT code, with a search for lower electronic states, 3 runs (54 to 64 atoms): 17 to 649 s each on 16 vCPUs (AMD EPYC, Intel Xeon).", "r²SCAN+rVV10 single point on a slab in our DFT code, with a search for lower electronic states, 2 runs (54 to 64 atoms): 51 to 94 s each on 16 vCPUs (AMD EPYC).", "optB88-vdW single point on a slab in our DFT code, with a search for lower electronic states, 2 runs (54 to 64 atoms): 41 to 102 s each on 16 vCPUs (Intel Xeon).", "RPBE single point on a slab in our DFT code, with a search for lower electronic states, 2 runs (54 to 64 atoms): 41 to 44 s each on 16 vCPUs (Intel Xeon).", "searches for saddles and their ends with a learned potential, and not DFT (64 atoms): 20 s on one shared H100.", "rev-vdW-DF2 force constants of an adsorbate by finite differences in our DFT code, 2 runs (64 atoms): 395 to 614 s each on 16 vCPUs (AMD EPYC, Intel Xeon)."]}